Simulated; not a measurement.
{"formula": "RbAgSe4", "space_group": "P2_12_12_1", "property": "point defect", "of": {"defect": "Br on Se's site", "site": ["Se", "4a", 0.1917, 0.8617, 0.1034]}, "method": {"name": "r²SCAN+rVV10 supercell at one k-point, searched from several starting structures in PBEsol, corrected for its size, and set against HSE06's band edges", "program": "VASP 6.6.1, with our DFT code for the band edges and the permittivity, and pydefect 0.10.1 for the correction"}, "notes": ["Charges from +1 to −1 were calculated, in a supercell of 48 atoms whose images lie 10.6 Å apart. There, at one mean-value k-point, away from Γ, VASP relaxed 13 defect structures with PBEsol, and then, with r²SCAN+rVV10, the best at each charge that the defect held. A relaxation stops, often at its first step in the second functional, once it is predicted to gain under 4 meV more in the first or 8 meV in the second, and that gain is counted. One that runs out of steps may have up to 50 meV left. The size correction (after Kumagai and Oba) uses a static permittivity of 8.6 to 9.8 by axis. Of three sites it is on the one that is lowest at a charge of +1, by 0.49 and 0.80 eV in PBEsol. Its other charges were started only there, and on another site its levels may differ. Of the four sites that Se has, only three were calculated.", "Br₂ is taken as no richer than at 1000 K and 1 bar, and all else is at 0 K.", "Only the nearest neighbours are listed, so longer bonds may be left out.", "The remaining notes are on the crystal's structure and ground state.", "r²SCAN+rVV10 puts Cu's and Ag's filled d levels too high, so such a compound's gap is typically 0.6 to 1.1 eV too narrow, and can close."], "values": {"host_band_gap_eV": 1.95, "stable_charges": [1, 0, -1], "transition_levels": [{"charges": "+1/0", "above_valence_band_eV": 0.69, "below_conduction_band_eV": 1.26}, {"charges": "0/-1", "above_valence_band_eV": 0.97, "below_conduction_band_eV": 0.97}], "formation_energy_with_fermi_level_at_valence_band_top_eV": {"+1": 0.59, "0": 1.27, "-1": 2.25}, "formation_energy_with_fermi_level_in_mid_gap_eV": 1.27, "growth_for_these_energies": {"favours_the_defect": "most", "chemical_potentials_from_elements_at_0_K_eV": {"Br": -1.57, "Se": -0.03}, "in_equilibrium_with": ["solid AgSe₂ (structure by analogy)", "solid Rb₂Se₅ from the Materials Project", "solid RbAg₃Se₂ from the Materials Project", "solid RbBr from the Materials Project"]}, "unpaired_electrons": {"+1": 0, "0": 1, "-1": 0}, "capture_of_a_carrier": {"charge_before": -1, "captures": "hole", "zero_phonon_line_eV": 0.97, "relaxation_energy_eV": 0.46, "mean_phonon_energy_meV": 7, "huang_rhys_factor": 68.4, "classical_barrier_to_nonradiative_capture_eV": 0.15, "emission_peak_if_radiative_eV": 0.52, "emission_width_at_300_K_eV": 0.36}}, "structure": {"cell": {"a": 5.765, "b": 8.852, "c": 13.274}, "sites": [["Rb", "4a", 0.1654, 0.055, 0.3388], ["Ag", "4a", 0.0353, 0.1349, 0.0661], ["Se", "4a", 0.0873, 0.5799, 0.9227], ["Se", "4a", 0.1301, 0.6825, 0.6153], ["Se", "4a", 0.135, 0.3626, 0.8168], ["Se", "4a", 0.1917, 0.8617, 0.1034]], "relaxed_in": "r²SCAN+rVV10", "starting_structure": "a measured one from the Crystallography Open Database"}, "ground_state": {"method": "r²SCAN+rVV10", "program": "our DFT code", "energy_above_hull_meV_per_atom": 0, "magnetic_order": "none"}, "notes_on_the_results": {"notes": ["Aligned by the mean electrostatic potential, HSE06's valence-band top lies 0.32 eV below r²SCAN+rVV10's, and its conduction-band bottom 0.28 eV above r²SCAN+rVV10's, whose gap is 1.35 eV with the supercell's settings. Unless it is said below, a deep level stays put while those edges move, so its depth changes by that edge's shift.", "At a charge of +1, it has 1 Ag at 2.82 Å, 2 Se at 2.96 to 3.39 Å and 1 Rb at 3.44 Å, where Se had 2 Se at 2.36 to 3.54 Å, 1 Ag at 2.63 Å and 1 Rb at 3.49 Å. At a charge of 0, with one unpaired electron and 36% of the atoms' spin on one Se, it has 1 Ag at 2.82 Å, 2 Se at 3.17 to 3.26 Å and 1 Rb at 3.38 Å, where Se had 1 Se at 2.36 Å, 1 Ag at 2.63 Å and 1 Rb at 3.49 Å. At a charge of −1, it has 1 Ag at 2.79 Å, 2 Se at 3.25 to 3.34 Å and 2 Rb at 3.27 to 3.39 Å, where Se had 1 Se at 2.36 Å, 1 Ag at 2.63 Å and 1 Rb at 3.57 Å, and lies 0.4 Å off the site, and one Se atom has moved 0.9 Å away from the defect's site.", "At a charge of −1 the defect can capture a hole from the valence-band top, which frees 0.97 eV. The atoms then move, by 15.8 amu^½ Å in mass-weighted distance, and give 0.46 eV to phonons, so the emission peaks at 0.52 eV. Of that relaxation, 0.04 eV is the correction for the cell's size, mostly for the ions' polarisation beyond it. The motion and its forces are only those within the cell. By the forces that set off that motion, the phonons' mean energy is 7 meV, and so the Huang–Rhys factor is 68. That makes the band 0.13 eV wide at half its height in the cold, and 0.36 eV at 300 K. The two states' parabolas cross 0.15 eV up, which is the classical barrier to capture without light. Any error in HSE06's gap passes into these energies. Stiff modes rule the phonons' mean energy, so the Huang–Rhys factor is a lower bound. In our tests in GaN, this method's emission peaks were 0.15 to 0.9 eV too low."], "on_the_method": {"known_error": "Twenty donors' levels were 0.15 eV from measured ones on average, but the seven deeper than 0.1 eV were 0.4 off and the worst 1.4; formation energies were 0.5 eV off for Schottky and Frenkel pairs, nearly all in halides, and a like calculation of neutral oxygen vacancies was 0.8 eV off."}}, "run_times": {"this_property": ["Our DFT code, r²SCAN single point (24 atoms, 16 k-points): 30 s on 4 vCPUs (AMD EPYC).", "Our DFT code, r²SCAN single point (24 atoms, 60 k-points): 22 s on 16 vCPUs (AMD EPYC).", "Our DFT code, r²SCAN single point with band energies, 2 runs (24 atoms, 16 k-points): 21 s (bands at 21 k-points) and 38 s (bands at 43 k-points) on 16 vCPUs (AMD EPYC).", "Our DFT code, r²SCAN single point with band energies, 2 runs (24 atoms): 36 s (16 k-points, bands at 6 k-points) and 49 s (32 k-points, bands at 4 k-points) on 4 vCPUs (AMD EPYC).", "Our DFT code, HSE06 single point with band energies (24 atoms, 16 k-points, bands at 3 k-points): 4.8 min on 32 vCPUs (AMD EPYC).", "Our DFT code, r²SCAN DFPT Γ-point phonons, permittivity and Born charges with their ground state (24 atoms, 36 k-points, further k-points of its own for the field's response): 6.9 min on 16 vCPUs (AMD EPYC).", "pydefect, finite-size charge corrections, 13 runs: 2 to 3 s each on 4 vCPUs, summing to 27 s.", "Its runs, timed or not, include those on the perfect crystal, and any on an element, but not those behind its hull of competing phases."]}}